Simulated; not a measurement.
{"reaction": "[Ru(H₂PO₄)(H₂O)₅]²⁺ + e⁻ ⇌ [Ru(H₂PO₄)(H₂O)₅]⁺", "what": "Reduction of Ru(III) with 1 × phosphate, at a net charge of +2, to Ru(II), with no proton", "ligand": {"name": "phosphate", "as_a_neutral_molecule": "H₃PO₄", "SMILES_without_its_movable_protons,_and_with_its_donors_numbered": "[O-:1]P([O-:2])([O-:3])=[O:4]"}, "about": "An equilibrium in water at 25 °C and infinite dilution, of the sort that decides what wet etches, cleans and polishes dissolve and keep in solution. A complex here has one central atom, and is given in its lowest form found, with whatever number of bound waters that has. Ions and ligands are crossed to fill series, so many of these species would really precipitate, polymerise or react further, or form too slowly to be seen, and none of that is considered.", "series": ["Reduction of M(III) with 1 × phosphate, at a net charge of +2, to M(II), with no proton", "Reduction of Ru(III) with 1 × L, at a net charge of +2, to Ru(II), with no proton", "Reduction of Ru(III) with n × phosphate, at a net charge of +3 − n, to Ru(II), with no proton", "Reduction of Ru(III) with 1 × phosphate, at a net charge of q, to Ru(II), with no proton"], "method": {"solvent": "There are two models of the water, both inside a continuum. The fuller one gives each solute 12 explicit outer waters, beyond any that are bound to its centre. The other has no outer waters. The continuum has no hydrogen bonds, and hydrates small or highly charged ions too weakly, so without outer waters a reaction that neutralises charge is often too favourable by many powers of ten.", "structures": "The learned potential OrbMol-v2, with a cheap continuum and corrections from DFT, searched the number of bound waters, the donors, the protons' places, the shape and the conformation. The lowest forms were then relaxed in B3LYP-D4 by PySCF, in C-PCM water with SMD's radii, with def2-SVP on H to F, def2-TZVP on heavier atoms (less the main groups' f functions), and diffuse functions on N, chalcogens and halogens. They were ranked by their free energy in ωB97M-V, the main method, less 8 kJ/mol for each bound water, which is our estimate of its gain from outer waters. The lowest was given outer waters, as were any close second and any likely form with one or two more bound waters, which may last only among outer ones. The lowest of those was then taken, by that method and the potential's vibrations, or by DFT's own where those were in doubt. It's used in every method. The model with no outer waters uses the form from which that cluster was begun, which needn't be its own lowest. Except under its clusters, a species is described below as it is with no outer waters.", "outer_waters": "The learned potential searched about 250 arrangements of the outer waters on that form, and B3LYP-D4 relaxed the whole of the likeliest cluster in which the solute keeps its protons and ligands. Its vibrations are from one-sided differences of DFT's forces, less the potential's estimate of their anharmonic error. A solute X has the chemical potential of X(H₂O)₁₂, less that of (H₂O)₁₂ at a twelfth of the liquid's concentration. One minimum so stands for the liquid's many arrangements. Bound waters may come off as it relaxes, which leaves more than 12 outer ones, and those further ones are subtracted at water's own chemical potential. The solute's conformation isn't searched again among the waters, so it may keep an inner hydrogen bond that they would really open. A free ligand, or an ion with only water's ligands, usually has the mean of two or three independent searches. Any CCSD(T) value with outer waters is ωB97M-V's, plus what CCSD(T) changes in the reaction without them, in which each proton is for this counted as H₃O⁺ less H₂O. There is none if a species has another form among the waters.", "free_energies": "All methods share the terms for nuclear motion: a rigid rotor with B3LYP-D4's unscaled harmonic vibrations, from differences of its forces, with Grimme's free-rotor entropy for modes under about 100 cm⁻¹. Small imaginary wavenumbers, which waters' nearly free turns often give, count as real. The terms include the spin's multiplicity and the symmetry number, which for a complex and its clusters is that of its donors on the nearest ideal polyhedron, halved if it's chiral and its ligand isn't. A linear complex has the whole molecule's, if that is larger. Other forms, conformers and orbital degeneracy aren't counted. Solutes are at 1 mol/L, and water is the pure liquid.", "energies": "Final energies are single points by PySCF, in the def2-TZVPD basis with density fitting, in SMD's continuum of water at 25 °C, with SMD18's radii for Br and I and at least 2 Å for each metal. Elements past Kr have def2's scalar-relativistic core potentials, and there is no other relativity, no spin–orbit coupling and no counterpoise correction. The second continuum is C-PCM, with 1.2 times the van der Waals radii (1.32 Å for H, and at least 2.4 Å for metals) and no surface tensions. The values in a vacuum are on the same structures. There most ions with two or more negative charges don't bind their last electrons, which only the basis holds in. Open shells are unrestricted. Several fillings of the centre's open shell were tried where its levels lie close. ", "water": "With outer waters, a water molecule's chemical potential is the step from (H₂O)₁₂ to (H₂O)₁₃, by the means of about 16 searches of each. Without them, it's that of one molecule in the continuum, at 55.34 mol/L.", "protons": "With outer waters, the proton's chemical potential is calculated, as the step from (H₂O)₁₂ to H⁺(H₂O)₁₂. Without them it isn't calculated: its hydration free energy is −1112.5 kJ/mol, which Tissandier and colleagues derived from measurements (as given by Kelly, Cramer and Truhlar, J. Phys. Chem. B 111, 408).", "electrons": "The electron is at the standard hydrogen electrode, with H₂ gas at 1 bar calculated in the same method.", "properties": "Charges, spins and Wiberg's bond orders are of ωB97M-V's orbitals in SMD, in intrinsic atomic orbitals that are built on the free atoms' Hartree–Fock orbitals. The frontier levels are that calculation's too, where the lowest empty one is often a diffuse state, and the dipole is about the centre of mass.", "tests": "Of 464 species that were searched again with twice the starts, 13 came out over 14 kJ/mol lower with outer waters, which is 2.5 powers of ten in a constant, and 13 as much higher. The largest fall was 25 kJ/mol. Of 925 searches of outer waters on ions that had several, 1 ended over 25 kJ/mol above their middle one, or the lower of two. Such a stray is left out, but wouldn't be noticed in a complex with a ligand, which nearly always has only one. In 189 reactions with no outer waters, ωB97M-V/def2-QZVPPD was 2.9 kJ/mol from the main method on average (4.2% of their free energies' mean size). In 189 reactions with no outer waters, ωB97M-V by Psi4 was 0.9 kJ/mol from the main method on average (1.3% of their free energies' mean size).", "runs": "The runs below include those on rival forms, whose warnings needn't apply to the forms that are used."}, "results": [{"model": "with 12 outer waters", "equation": "[Ru(H₂PO₄)(H₂O)₅]²⁺ + e⁻ ⇌ [Ru(H₂PO₄)(H₂O)₅]⁺", "known_error": "Against 76 potentials that were measured, or follow from measured constants, ωB97M-V's values with 12 outer waters were 0.20 V off on average (34% of their mean size), with a mean error of +0.12. The other methods' average misses were: PBE0-D3(BJ) 0.19, r²SCAN-D4 0.31, CCSD(T) 0.08 (on 12). Between like-charged cases that differ only in the ion or the ligand, the 104 changes were off by 35% of their measured mean size, and 96% of the 83 of 0.2 V or more had the right sign. Within one oxidation state, the 46 changes were off by 14% of their measured mean size, and 100% of the 35 of 0.2 V or more had the right sign. The check of ωB97M-V, whose marks were 0.3 V, 50% and 85%, was passed. For the 13 with this case's charges, the mean error was +0.08, with a standard deviation of 0.17. For the 5 with this ion, the mean error was +0.05, with a standard deviation of 0.07. For the 2 with this ligand, the mean error was −0.11.", "scatter": "Independent searches of one solute's outer waters scatter by about 6 kJ/mol, which here is a standard deviation of about 0.08 in the value.", "standard potential against the hydrogen electrode, in V": {"ωB97M-V": 0.06, "PBE0-D3(BJ)": -0.1, "r²SCAN-D4": -0.46}, "agreement": "The 3 methods differ in sign, and span 0.52. They share the structures and the model of the water, whose errors aren't in that spread."}, {"model": "with no outer waters", "equation": "[Ru(H₂PO₄)(H₂O)₅]²⁺ + e⁻ ⇌ [Ru(H₂PO₄)(H₂O)₅]⁺", "known_error": "Against 76 potentials that were measured, or follow from measured constants, ωB97M-V's values with no outer waters were 0.47 V off on average (83% of their mean size), with a mean error of +0.43. The other methods' average misses were: PBE0-D3(BJ) 0.36, r²SCAN-D4 0.27, LC-ωPBE-D3(BJ) 0.44, CCSD(T) 0.29 (on 12). Between like-charged cases that differ only in the ion or the ligand, the 104 changes were off by 29% of their measured mean size, and 99% of the 83 of 0.2 V or more had the right sign. Within one oxidation state, the 46 changes were off by 18% of their measured mean size, and 100% of the 35 of 0.2 V or more had the right sign. The check of ωB97M-V, whose marks were 0.3 V, 50% and 85%, was missed. For the 13 with this case's charges, the mean error was +0.54, with a standard deviation of 0.17. For the 5 with this ion, the mean error was +0.47, with a standard deviation of 0.24. For the 2 with this ligand, the mean error was +0.31.", "standard potential against the hydrogen electrode, in V": {"ωB97M-V": 0.77, "PBE0-D3(BJ)": 0.4, "r²SCAN-D4": 0.11, "LC-ωPBE-D3(BJ)": 0.45}, "agreement": "The 4 methods agree in sign, and span 0.66, or 86% of ωB97M-V's value. They share the structures and the model of the water, whose errors aren't in that spread.", "in_another_continuum": {"ωB97M-V in C-PCM": 1.15}}], "free_energy's_parts_kJ_per_mol, with H₂ as the reductant": {"ωB97M-V energy in a vacuum": 476.4, "ωB97M-V SMD solvation": 588.0, "the protons' cited hydration": -1112.5, "B3LYP-D4 nuclear motion, with spin and symmetry": -26.4, "total with no outer waters": -74.4, "ωB97M-V change to the model with outer waters": 68.9, "total with 12 outer waters": -5.5}, "species": [{"species": "[Ru(H₂PO₄)(H₂O)₅]²⁺", "spin": "doublet", "spins_tried": ["doublet"], "ωB97M-V_⟨S²⟩": 0.753, "coordination_number": 6, "shape": "octahedral", "opposite_each_other": ["H₂O and H₂O", "H₂O and H₂O", "H₂O and phosphoryl O of H₂PO₄"], "bonds_to_the_centre": [{"donor": "phosphoryl O of H₂PO₄", "B3LYP-D4_lengths_Å": [2.002], "ωB97M-V_bond_orders": [0.5]}, {"donor": "H₂O", "B3LYP-D4_lengths_Å": [2.039, 2.053, 2.059, 2.083, 2.088], "ωB97M-V_bond_orders": [0.4, 0.39, 0.36, 0.37, 0.34]}], "ωB97M-V_charges_e": {"Ru": 1.43, "H₂PO₄": -0.52, "H₂O, on average": 0.22}, "ωB97M-V_spin_on_the_centre": 0.92, "the_ligands'_movable_protons_are_on": {"phosphoryl O": 2}, "most_positive_proton": {"on": "O", "ωB97M-V_charge_e": 0.455, "B3LYP-D4_bond_length_Å": 0.974}, "ωB97M-V_levels_eV": {"highest filled": -10.202, "lowest empty": -1.52}, "ωB97M-V_dipole_D": 14.94, "ωB97M-V_SMD_solvation_energy_kJ_per_mol": -964.9, "B3LYP-D4_zero_point_energy_kJ_per_mol": 442.1, "symmetry_number": 4, "searched": {"relaxations by the learned potential": 880, "constitutions ranked by DFT": 39, "forms that DFT began to relax": 11}, "B3LYP-D4_harmonic_wavenumbers_cm⁻¹": "60 80 84 124 134 148 159 170 173 174 196 203 214 226 236 255 268 316 330 387 397 409 421 428 442 445 453 476 499 502 534 580 613 659 773 795 804 821 846 871 895 967 1012 1022 1037 1175 1599 1601 1601 1603 1618 3163 3549 3696 3702 3704 3730 3732 3736 3748 3774 3776 3778", "B3LYP-D4_atoms_Å": "Ru 0.000 0.000 0.000; O 1.081 -1.664 -0.267; P 1.608 -2.545 0.883; O 2.325 -1.812 1.963; O 2.442 -3.726 0.245; O 0.288 -3.280 1.391; O 1.509 1.109 -0.807; O 0.805 0.364 1.887; O -0.739 -0.257 -1.936; O -1.505 -1.118 0.837; O -1.203 1.661 0.186; H 3.369 -3.514 0.032; H 0.377 -3.792 2.215; H 1.272 1.754 -1.498; H 2.118 1.550 -0.188; H 1.460 -0.356 2.119; H 0.140 0.371 2.597; H -0.412 -1.070 -2.363; H -1.710 -0.294 -2.001; H -2.231 -1.353 0.230; H -1.186 -1.959 1.236; H -1.023 2.264 0.929; H -1.335 2.210 -0.608", "its_clusters_with_outer_waters": [{"hydrogen_bonds_given_to_the_outer_waters": 11, "hydrogen_bonds_taken_from_them": 4, "ωB97M-V_charge_on_them_e": 0.84, "B3LYP-D4_bonds_to_the_centre_Å": {"phosphoryl O of H₂PO₄": [2.05], "H₂O": [2.029, 2.037, 2.041, 2.091, 2.093]}, "ωB97M-V_chemical_potential_less_that_with_no_outer_waters_kJ_per_mol": -94.4}], "the_first_cluster's_B3LYP-D4_atoms_Å": "Ru 0.000 0.000 0.000; O 0.987 -1.778 0.257; P 1.727 -2.342 1.481; O 2.233 -1.299 2.436; O 2.930 -3.214 0.980; O 0.689 -3.321 2.173; O 1.694 0.820 -0.790; O 0.570 0.667 1.898; O -0.503 -0.585 -1.946; O -1.677 -0.915 0.683; O -0.934 1.793 -0.246; H 2.736 -3.863 0.217; H 1.049 -3.831 2.986; H 1.520 1.339 -1.634; H 2.185 1.414 -0.153; H 1.214 0.009 2.285; H -0.184 0.763 2.545; H -0.348 -1.548 -2.093; H -1.452 -0.405 -2.189; H -2.571 -0.554 0.424; H -1.710 -1.250 1.621; H -1.649 2.007 0.418; H -1.236 2.058 -1.160; O 3.022 -2.250 4.890; H 2.641 -1.703 5.594; H 2.755 -1.813 4.046; O -3.971 0.234 0.029; H -3.791 1.023 0.594; H -4.801 -0.154 0.346; O -1.580 -1.936 3.138; H -0.793 -2.490 2.939; H -2.293 -2.553 3.363; O -2.833 2.154 1.578; H -2.457 1.718 2.381; H -3.115 3.041 1.849; O -1.513 0.778 3.556; H -1.625 -0.197 3.621; H -1.378 1.102 4.460; O -1.604 2.399 -2.739; H -2.090 3.219 -2.917; H -2.239 1.655 -2.871; O -3.021 0.107 -2.533; H -3.503 0.148 -1.672; H -3.576 -0.400 -3.143; O 1.648 -4.506 4.252; H 0.964 -4.722 4.904; H 2.150 -3.739 4.634; O 0.194 -3.278 -1.827; H 0.437 -2.872 -0.960; H -0.602 -3.804 -1.651; O 1.156 2.191 -2.978; H 0.174 2.259 -3.016; H 1.411 1.712 -3.782; O 2.746 2.300 1.149; H 1.969 2.048 1.686; H 2.668 3.258 1.019; O 2.459 -4.786 -1.036; H 1.656 -4.405 -1.460; H 2.208 -5.686 -0.775"}, {"species": "[Ru(H₂PO₄)(H₂O)₅]⁺", "spin": "singlet", "spins_tried": ["singlet"], "coordination_number": 6, "shape": "octahedral", "opposite_each_other": ["H₂O and H₂O", "H₂O and H₂O", "H₂O and phosphoryl O of H₂PO₄"], "bonds_to_the_centre": [{"donor": "phosphoryl O of H₂PO₄", "B3LYP-D4_lengths_Å": [2.139], "ωB97M-V_bond_orders": [0.32]}, {"donor": "H₂O", "B3LYP-D4_lengths_Å": [2.14, 2.141, 2.142, 2.142, 2.147], "ωB97M-V_bond_orders": [0.29, 0.3, 0.29, 0.3, 0.28]}], "ωB97M-V_charges_e": {"Ru": 0.93, "H₂PO₄": -0.67, "H₂O, on average": 0.15}, "the_ligands'_movable_protons_are_on": {"phosphoryl O": 2}, "most_positive_proton": {"on": "O", "ωB97M-V_charge_e": 0.438, "B3LYP-D4_bond_length_Å": 0.973}, "ωB97M-V_levels_eV": {"highest filled": -8.084, "lowest empty": 0.448}, "ωB97M-V_dipole_D": 12.43, "ωB97M-V_SMD_solvation_energy_kJ_per_mol": -376.9, "B3LYP-D4_zero_point_energy_kJ_per_mol": 435.6, "symmetry_number": 4, "searched": {"relaxations by the learned potential": 220, "constitutions ranked by DFT": 17, "forms that DFT began to relax": 9}, "B3LYP-D4_harmonic_wavenumbers_cm⁻¹": "46i 41 75 93 101 109 113 119 129 149 154 176 180 200 212 234 245 274 315 365 372 376 380 384 392 400 427 463 481 535 544 558 565 647 678 691 698 709 800 832 865 952 978 1006 1077 1191 1590 1592 1600 1602 1607 3299 3553 3728 3731 3733 3744 3753 3774 3780 3798 3802 3802", "B3LYP-D4_atoms_Å": "Ru 0.000 0.000 0.000; O -1.521 -3.101 -0.969; P -2.488 -1.843 -0.648; O -1.781 -1.094 0.455; O -2.814 -1.117 -1.914; O -3.787 -2.460 0.044; O -0.698 0.562 -1.945; O -0.966 1.753 0.762; O 0.933 -1.758 -0.788; O 1.822 1.088 -0.324; O 0.652 -0.481 1.980; H 1.602 -2.134 -0.192; H 2.219 0.935 -1.198; H -0.063 0.358 -2.651; H 0.077 -1.146 2.397; H -0.449 2.232 1.431; H -1.741 -3.581 -1.786; H 1.546 -0.863 2.019; H 1.708 2.052 -0.266; H -4.444 -2.825 -0.574; H -1.162 2.411 0.074; H 0.257 -2.460 -0.903; H -1.507 0.022 -2.147", "its_clusters_with_outer_waters": [{"hydrogen_bonds_given_to_the_outer_waters": 9, "hydrogen_bonds_taken_from_them": 8, "ωB97M-V_charge_on_them_e": 0.28, "B3LYP-D4_bonds_to_the_centre_Å": {"phosphoryl O of H₂PO₄": [2.139], "H₂O": [2.146, 2.148, 2.156, 2.158, 2.164]}, "ωB97M-V_chemical_potential_less_that_with_no_outer_waters_kJ_per_mol": -32.5}], "the_first_cluster's_B3LYP-D4_atoms_Å": "Ru 0.000 0.000 0.000; O -2.024 -3.526 -0.589; P -2.552 -2.041 -0.524; O -1.665 -1.270 0.437; O -2.614 -1.430 -1.913; O -3.996 -2.186 0.093; O -0.430 0.044 -2.104; O -1.215 1.751 0.251; O 1.246 -1.745 -0.246; O 1.739 1.237 -0.307; O 0.493 0.017 2.107; H 2.031 -1.636 0.344; H 1.970 1.355 -1.242; H 0.311 -0.398 -2.590; H -0.086 -0.622 2.606; H -0.625 2.502 0.502; H -2.513 -4.114 -1.253; H 1.415 -0.305 2.195; H 1.564 2.145 0.052; H -4.478 -1.290 0.234; H -1.619 2.022 -0.622; H 0.805 -2.566 0.028; H -1.232 -0.533 -2.221; O -3.386 -4.943 -2.327; H -2.855 -5.575 -2.836; H -3.659 -4.249 -2.975; O 0.602 2.463 3.415; H 0.555 1.556 3.032; H 1.379 2.454 3.995; O -3.992 -2.690 -3.854; H -3.442 -2.198 -3.188; H -3.455 -2.713 -4.661; O -5.124 0.112 0.377; H -4.502 0.604 0.971; H -4.948 0.459 -0.530; O -1.362 -1.639 3.070; H -1.070 -2.540 3.275; H -1.619 -1.656 2.114; O 3.102 -0.619 1.356; H 3.041 0.175 0.788; H 4.036 -0.727 1.590; O -4.315 0.694 -2.202; H -3.697 -0.071 -2.109; H -4.926 0.406 -2.920; O 1.791 -1.260 -2.939; H 1.707 -2.015 -3.541; H 1.757 -1.642 -2.035; O -5.854 -0.600 -4.129; H -5.824 -0.264 -5.038; H -5.249 -1.378 -4.124; O 0.815 3.440 0.924; H 0.931 4.394 0.804; H 0.830 3.258 1.900; O -2.089 2.326 -2.215; H -2.953 1.859 -2.308; H -1.434 1.663 -2.511; O -3.286 1.325 2.012; H -3.558 2.190 2.353; H -2.523 1.513 1.415"}], "run_times": ["a search by a learned potential (OrbMol-v2, with a cheap continuum), with single points by B3LYP-D4 in C-PCM water in PySCF, 2 runs (23 atoms): 303 to 336 s each on 16 vCPUs (AMD EPYC).", "relaxation of the likeliest forms by B3LYP-D4 in C-PCM water, in PySCF, 2 runs (23 atoms): 1,064 to 1,785 s each on 16 vCPUs (AMD EPYC).", "a search by a learned potential (OrbMol-v2, with a cheap continuum), with single points and forces by B3LYP-D4 in C-PCM water in PySCF, 3 runs (23 to 26 atoms): 413 to 778 s each on 16 vCPUs (AMD EPYC).", "a search by a learned potential (OrbMol-v2, with a cheap continuum), with single points by B3LYP-D4 in C-PCM water in PySCF (3 atoms): 18 s on 8 vCPUs (AMD EPYC).", "relaxation of the likeliest forms by B3LYP-D4 in C-PCM water, in PySCF (3 atoms): 17 s on 4 vCPUs (AMD EPYC).", "vibrations by B3LYP-D4 in C-PCM water, in PySCF, 2 runs (2 to 3 atoms): 5 to 7 s each on 4 vCPUs (AMD EPYC).", "def2-TZVPD single points in PySCF, in four functionals in SMD water, and in ωB97M-V also in C-PCM and a vacuum, 10 runs (2 to 23 atoms): 5 to 1,594 s each on 4 vCPUs (AMD EPYC, Intel Xeon).", "vibrations by B3LYP-D4 in C-PCM water, in PySCF, 2 runs (23 atoms): 716 to 959 s each on 16 vCPUs (AMD EPYC).", "a search of outer waters by a learned potential (OrbMol-v2, with a cheap continuum), 2 runs (59 atoms): 1,045 to 1,366 s each on 32 vCPUs (AMD EPYC).", "relaxation with outer waters by B3LYP-D4 in C-PCM water, in PySCF (59 atoms): 1,599 s on 32 vCPUs (AMD EPYC).", "vibrations with outer waters by B3LYP-D4 in C-PCM water, in PySCF, 8 runs (59 atoms): 1,945 to 2,790 s each on 32 vCPUs (AMD EPYC, Intel Xeon).", "def2-TZVPD single points in PySCF, in three functionals in SMD water, 2 runs (59 atoms): 1,487 to 2,491 s each on 32 vCPUs (AMD EPYC).", "relaxation of the likeliest forms by B3LYP-D4 in C-PCM water, in PySCF (23 atoms): 928 s on 8 vCPUs (AMD EPYC).", "relaxation with outer waters by B3LYP-D4 in C-PCM water, in PySCF (59 atoms): 2,346 s on 16 vCPUs (AMD EPYC).", "relaxation by B3LYP-D4 in C-PCM water, in PySCF (2 atoms): 17 s on 4 vCPUs (AMD EPYC)."]}